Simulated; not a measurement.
{"layers_of": "Me-amd", "formula": "C4H9N2", "series": "Only the coverage changes.", "abbreviations": {"Me-amd": "N,N'-dimethylacetamidinate, C4H9N2"}, "face": "Ni(111)", "about": "Part of a network of reactions for the thermal atomic layer deposition of Ni on itself. The slab was cut from the crystal at rev-vdW-DF2's lattice (a = 3.497 Å), and is 6.1 Å thick, with its lowest 50% of atoms held. It's a magnet in rev-vdW-DF2, with up to 0.7 μB on an atom, and the learned potentials that proposed its structures take no spin. In rev-vdW-DF2's tests of this slab with Cl, CO and an adatom, a finer k-mesh than the energies' moved an energy of adsorption by up to 0.01 eV (0.8%), a wider cell (where the site was the same) by 0.007 eV (0.4%), and more held layers by 0.01 eV (0.6%), where the percentages are of those energies' mean size. r²SCAN+rVV10 makes the clean slab a stronger magnet than rev-vdW-DF2 does (0.81 μB an atom against 0.65), and can stand apart on it: counted from CH₄ and H₂, it puts a C atom 0.48 eV higher, against at most 0.13 on the pure metals without spin.", "method": "Plane-wave PAW DFT in our DFT code. rev-vdW-DF2 made the structures and vibrations, from starts that learned potentials proposed, and r²SCAN+rVV10, optB88-vdW and RPBE are single points on those structures. optB88-vdW is close kin to rev-vdW-DF2, so their agreement shows little. RPBE has no dispersion, so it binds large fragments too weakly, to the slab and to each other. A star marks what is adsorbed. Energies are electronic, with no zero-point energy unless they say so. PET-MAD ran with D3 dispersion. The slab is Ni64, with its lowest 32 atoms held, in a cell of 0.85 nm² by 25 Å, with a dipole correction. Its k-mesh is 2×2 shifted for structures and 3×3 shifted for energies, which are extrapolated from a Gaussian smearing of 0.2 eV. Each energy had a search for lower electronic states. rev-vdW-DF2's also tested for a magnet, and the other methods have spin only where it found one. Each layer is the lowest that was found with every copy whole and touching the slab, and with no atom of the slab over about 1.8 Å from its site. It has to repeat with the cell, so an order that doesn't fit is missed. Copies may not come within bonding distance, of about 1.25 single bonds, except by metal, Si or B atoms, or as bare P. Nothing here tests a layer against breaking up, or against a compound of the film. The cell holds only a few copies, and some counts can't pack evenly in it. So where the binding jumps, and by how much, depends on the cell as well as on the ligand. ", "known_errors": ["Against 9 binding energies of H, O and small molecules on Ru, Rh and Ir, derived from measurements, the mean absolute error was 0.33 eV (29% of the mean size) in rev-vdW-DF2, 0.49 (43%) in r²SCAN+rVV10, 0.33 (29%) in optB88-vdW and 0.29 (25%) in RPBE. In rev-vdW-DF2, all of them were too strong. RPBE's error is mostly that of NH₃ and two alkanes, which it binds too weakly or not at all. In rev-vdW-DF2, 7 differences between them of over 0.2 eV (0.61 on average) were 25% off, and 100% had the right sign. So rev-vdW-DF2 missed our pass mark (0.2 eV and 25%, with differences under 50% off and 85% right in sign). Trends between faces are barely tested. No measured case had a halogen, a precursor or a large ligand, or was on Mo or a compound.", "Against the 7 densest layers seen in vacuum on Ru and Rh, the mean absolute error was 0.10 of a layer (17% of the mean size) in rev-vdW-DF2, 0.14 (23%) in r²SCAN+rVV10, 0.10 (17%) in optB88-vdW and 0.08 (14%) in RPBE. Ours end where one more molecule binds by under 30 kT, partly at assumed temperatures, and Cl's and Br's were 56% and 31% too dense in rev-vdW-DF2, though slow sticking may limit the measured ones. Against 2 measured falls of binding with coverage on Ru, the mean absolute error was 0.18 eV (41% of the mean size) in rev-vdW-DF2, 0.15 (34%) in r²SCAN+rVV10, 0.18 (40%) in optB88-vdW and 0.07 (16%) in RPBE. So rev-vdW-DF2 met our pass mark (20% in the layers, and 0.2 eV and 50% in the falls). No measured case was of a large ligand, or on Mo or a compound.", "For 42 random fragments and faces, a search twice as long from another seed differed by 0.010 eV a copy on average over 216 counts (4% of their mean change with coverage), and 0.24 at worst, where no atom of the slab had moved by over 0.8 Å. Where one had, it was 0.037 eV a copy on average over 69 counts (11% of their mean change with coverage), and 0.23 at worst.", "In 54 random cases with no spin in the narrower cells, VASP's r²SCAN+rVV10 gave the changes in a copy's mean energy with coverage within 0.011 eV of this program's on average (2.4% of their mean size), and 0.05 eV at worst."], "search": "At each count the learned potential PET-MAD began 64 to 96 relaxations, of ordered and random arrangements and of changes to the lowest. Another learned potential also ranked the lowest, with short anneals. DFT relaxed up to 5 of each count, and a lower one may exist.", "reaction": "4 CH4(g) + 2 NH3(g) → Me-amd* + 6.5 H2(g)", "how_to_read": "A further copy's energy is the mean for those added since the row before. Structures have z from the clean slab's highest atom, and leave out H. Distances between copies leave out H.", "clean_face_in_rev-vdW-DF2": {"sides_Å": [[9.89, 0.0], [-4.95, 8.57]], "repeats_of_its_smallest_cell": 16, "work_function_eV": 5.33, "highest_atoms_Å": "Ni 1.24 0.71 -2.00; Ni 0.00 2.85 -2.00; Ni -1.23 5.00 -2.00; Ni -2.47 7.14 -2.00; Ni 3.71 0.71 -2.00; Ni 2.48 2.85 -2.00; Ni 1.24 4.99 -2.00; Ni 0.00 7.14 -2.00; Ni 6.18 0.71 -2.00; Ni 4.95 2.85 -2.00; Ni 3.71 4.99 -2.00; Ni 2.48 7.14 -2.00; Ni 8.66 0.71 -2.00; Ni 7.42 2.85 -2.00; Ni 6.18 4.99 -2.00; Ni 4.95 7.14 -2.00; Ni 0.00 0.00 0.00; Ni -1.23 2.14 0.00; Ni -2.47 4.28 0.00; Ni -3.71 6.42 0.00; Ni 2.47 0.00 0.00; Ni 1.24 2.14 0.00; Ni 0.00 4.28 0.00; Ni -1.23 6.42 0.00; Ni 4.95 0.00 0.00; Ni 3.71 2.14 0.00; Ni 2.47 4.28 0.00; Ni 1.24 6.42 0.00; Ni 7.42 0.00 0.00; Ni 6.18 2.14 0.00; Ni 4.95 4.28 0.00; Ni 3.71 6.42 0.00"}, "layers": [{"copies": 1, "per_nm²": 1.2, "each_further_copy_eV": {"rev-vdW-DF2": 3.18, "r²SCAN+rVV10": 3.42, "optB88-vdW": 3.05, "RPBE": 5.42, "range": "2.37 eV, 63% of their mean size (0.37 eV without RPBE)", "signs": "agree"}, "in_rev-vdW-DF2": {"copies_by_their_bonds": {"N to 1 Ni; N to 2 Ni": 1}, "bonds_to_the_slab_Å": {"N–Ni": "1.91 to 2.06"}, "mean_bader_charge_e": -0.39, "work_function_eV": 3.67, "moment_of_the_cell_μB": {"clean": 41.45, "with_it": 41.37}, "largest_move_of_a_slab_atom_Å": 0.15, "structure_Å": "C 4.79 1.48 2.83; N 3.75 2.10 2.01; C 2.70 2.64 2.59; C 2.50 2.60 4.08; N 1.76 3.26 1.80; C 0.66 3.90 2.55"}}, {"copies": 2, "per_nm²": 2.4, "each_further_copy_eV": {"rev-vdW-DF2": 3.35, "r²SCAN+rVV10": 3.59, "optB88-vdW": 3.15, "RPBE": 5.8, "range": "2.65 eV, 67% of their mean size (0.44 eV without RPBE)", "signs": "agree"}, "mean_of_all_copies_eV": {"rev-vdW-DF2": 3.27, "r²SCAN+rVV10": 3.5, "optB88-vdW": 3.1, "RPBE": 5.61}, "in_rev-vdW-DF2": {"copies_by_their_bonds": {"N to 1 Ni; N to 2 Ni": 2}, "bonds_to_the_slab_Å": {"N–Ni": "1.91 to 2.08"}, "to_the_nearest_other_copy_Å": "3.74", "mean_bader_charge_e": -0.47, "work_function_eV": 2.91, "moment_of_the_cell_μB": {"clean": 41.45, "with_it": 41.49}, "largest_move_of_a_slab_atom_Å": 0.15, "structure_Å": "C 7.25 1.44 2.84; N 6.23 2.10 2.03; C 5.16 2.60 2.60; C 4.90 2.45 4.08; N 4.23 3.25 1.82; C 3.13 3.88 2.57; C -0.62 4.68 2.57; N -1.73 5.30 1.82; C -2.65 5.96 2.60; C -2.38 6.13 4.08; N -3.73 6.44 2.03; C -4.75 7.10 2.84"}}, {"copies": 3, "per_nm²": 3.5, "each_further_copy_eV": {"rev-vdW-DF2": 4.18, "r²SCAN+rVV10": 4.43, "optB88-vdW": 3.91, "RPBE": 7.34, "range": "3.43 eV, 69% of their mean size (0.52 eV without RPBE)", "signs": "agree"}, "mean_of_all_copies_eV": {"rev-vdW-DF2": 3.57, "r²SCAN+rVV10": 3.81, "optB88-vdW": 3.37, "RPBE": 6.19}, "in_rev-vdW-DF2": {"copies_by_their_bonds": {"N to 1 Ni (×2)": 2, "N to 1 Ni; N to 2 Ni": 1}, "bonds_to_the_slab_Å": {"N–Ni": "1.91 to 2.12"}, "to_the_nearest_other_copy_Å": "2.96 to 2.99", "mean_bader_charge_e": -0.49, "work_function_eV": 2.78, "moment_of_the_cell_μB": {"clean": 41.45, "with_it": 41.58}, "largest_move_of_a_slab_atom_Å": 0.23, "structure_Å": "C 1.82 5.49 2.70; N 2.66 4.51 2.03; C 3.38 3.63 2.74; C 3.45 3.77 4.25; N 4.02 2.63 2.11; C 4.96 1.81 2.87; C 6.27 4.95 2.76; N 7.31 4.31 1.98; C 8.31 3.71 2.60; C 8.38 3.65 4.10; N 9.30 3.15 1.84; C 10.37 2.55 2.64; C 3.76 8.26 2.85; N 5.00 8.24 2.08; C 6.14 8.06 2.75; C 6.08 7.94 4.26; N 7.31 8.05 2.10; C 8.49 7.54 2.79"}}, {"copies": 4, "per_nm²": 4.7, "each_further_copy_eV": {"rev-vdW-DF2": 7.46, "r²SCAN+rVV10": 7.02, "optB88-vdW": 7.5, "RPBE": 12.09, "range": "5.07 eV, 60% of their mean size (0.48 eV without RPBE)", "signs": "agree"}, "mean_of_all_copies_eV": {"rev-vdW-DF2": 4.54, "r²SCAN+rVV10": 4.61, "optB88-vdW": 4.4, "RPBE": 7.67}, "in_rev-vdW-DF2": {"copies_by_their_bonds": {"H to 1 Ni; N to 1 Ni; N to 2 Ni": 4}, "bonds_to_the_slab_Å": {"H–Ni": "1.82", "N–Ni": "1.98 to 2.15"}, "to_the_nearest_other_copy_Å": "2.78 to 2.79", "mean_bader_charge_e": -0.52, "work_function_eV": 2.29, "moment_of_the_cell_μB": {"clean": 41.45, "with_it": 41.46}, "largest_move_of_a_slab_atom_Å": 0.18, "structure_Å": "C 3.45 4.18 3.08; N 2.41 4.46 2.13; C 1.35 5.04 2.63; C 1.16 5.09 4.13; N 0.46 5.58 1.75; C -0.77 6.06 2.32; C 9.07 3.02 3.08; N 8.80 1.98 2.13; C 8.76 0.76 2.63; C 8.71 0.57 4.13; N 8.78 -0.27 1.75; C 8.59 -1.58 2.33; C 5.93 -0.10 3.08; N 4.89 0.18 2.13; C 3.82 0.75 2.62; C 3.63 0.80 4.13; N 2.94 1.29 1.75; C 1.70 1.77 2.32; C 6.11 2.70 2.33; N 6.31 4.01 1.75; C 6.28 5.05 2.63; C 6.23 4.86 4.13; N 6.32 6.26 2.13; C 6.60 7.30 3.08"}}], "denser_layers": "The search stopped once further copies bound over 3.5 eV more weakly than a lone one on PET-MAD. Beyond 3 in the cell further copies bind over 3.5 eV more weakly than a lone one in rev-vdW-DF2, so those rows are forced packings. A real layer may saturate well before that.", "lower_structures": ["In rev-vdW-DF2, with 4 in the cell, a start in which a copy rose out of contact with the slab ended 0.46 eV a cell lower, so that layer is at best metastable."], "whether_the_methods_agree_on_further_copies": {"margin_eV": 0.05, "on_each_member's_sign": {"agree": 4, "disagree": 0}, "on_each_pair's_order": {"agree": 6, "disagree": 0}}, "run_times": ["a search for a fragment's layers with the learned potential PET-MAD (139 atoms): 1,750 s on 16 vCPUs (AMD EPYC).", "anneals by molecular dynamics, and relaxations with a learned potential, and not DFT, 4 runs (79 to 124 atoms): 97 to 121 s each on one shared H100.", "relaxations with a learned potential, and not DFT, 4 runs (79 to 124 atoms): 2 to 3 s each on one shared H100.", "rev-vdW-DF2 relaxation of a slab in our DFT code, 18 runs (64 to 124 atoms): 78 to 1,430 s each on 16 vCPUs (AMD EPYC, Intel Xeon).", "rev-vdW-DF2 single point on a slab in our DFT code, with a search for lower electronic states, 4 runs (64 to 94 atoms): 123 to 270 s each on 16 vCPUs (AMD EPYC).", "r²SCAN+rVV10 single point on a slab in our DFT code, with a search for lower electronic states, 3 runs (64 to 94 atoms): 404 to 1,624 s each on 16 vCPUs (AMD EPYC, Intel Xeon).", "optB88-vdW single point on a slab in our DFT code, with a search for lower electronic states, 3 runs (64 to 94 atoms): 286 to 483 s each on 16 vCPUs (Intel Xeon).", "RPBE single point on a slab in our DFT code, with a search for lower electronic states, 3 runs (64 to 94 atoms): 162 to 437 s each on 16 vCPUs (AMD EPYC, Intel Xeon).", "rev-vdW-DF2 single point on a slab in our DFT code, with a search for lower electronic states, 2 runs (109 to 124 atoms): 140 to 347 s each on 32 vCPUs (Intel Xeon).", "r²SCAN+rVV10 single point on a slab in our DFT code, with a search for lower electronic states, 2 runs (109 to 124 atoms): 401 to 404 s each on 32 vCPUs (Intel Xeon).", "optB88-vdW single point on a slab in our DFT code, with a search for lower electronic states, 2 runs (109 to 124 atoms): 141 to 335 s each on 32 vCPUs (Intel Xeon).", "RPBE single point on a slab in our DFT code, with a search for lower electronic states, 2 runs (109 to 124 atoms): 117 to 249 s each on 32 vCPUs (Intel Xeon)."]}